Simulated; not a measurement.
{"formula": "Tl6OSe2", "space_group": "C2/m", "property": "band gap", "method": {"name": "HSE06, without phonons or spin–orbit coupling, but for the values that name the coupling", "program": "dft", "known_error": "In our tests on 27 semiconductors to which it gave under 1 eV, HSE06 missed the measured gap by 0.2 eV on average."}, "notes": ["HSE06's band edges were sought on its k-mesh, at points where the ground state's bands lie at or near their edges, and where its own levels pointed to a narrower gap. So a place that symmetry doesn't fix is usually taken from those bands, and is only rough.", "The change that spin–orbit coupling makes to the gap is from HSE06 made self-consistent with it.", "In our tests on 16 gaps under 4 eV, HSE06 with the coupling was 0.2 eV narrower than measured on average, and it can be 1 eV narrower in an ionic crystal.", "Coordinates of k are in the reciprocal axes of the conventional cell."], "caution": "Some of these results are doubtful; see the notes after them.", "values": {"band_gap_eV": 0.11, "gap_type": "indirect", "valence_top_at": "zone-boundary point k = (0, 0, 0.5)", "conduction_bottom_at": "near k = (0.99, 0.42, −0.16)", "least_direct_gap_eV": 0.64, "least_direct_gap_at": "zone-boundary point k = (0, 0, 0.5)", "band_gap_with_spin_orbit_eV": 0.0}, "structure": {"cell": {"a": 13.3, "b": 4.065, "c": 9.444, "beta": 100.95}, "sites": [["Tl", "4i", 0.0402, 0, 0.2632], ["Tl", "4i", 0.3618, 0, 0.4173], ["Tl", "4i", 0.3735, 0, 0.0328], ["O", "2a", 0, 0, 0], ["Se", "4i", 0.2897, 0, 0.718]], "relaxed_in": "r²SCAN+rVV10", "starting_structure": "a calculated one from the Alexandria database"}, "ground_state": {"method": "r²SCAN+rVV10", "program": "dft", "energy_above_hull_meV_per_atom": 38, "band_gap_eV": 0.07, "band_gap_with_spin_orbit_eV": 0.0, "magnetic_order": "none"}, "notes_on_the_results": {"notes": ["With the coupling, any gap is under 0.05 eV.", "The remaining notes are on the crystal's structure and ground state.", "Spin–orbit coupling takes the ground state's density of states at the Fermi level from 0.00 to 0.03 per eV per atom."]}, "run_times": {"this_property": ["HSE06 single point with band energies, 6 runs (9 atoms): from 18 s (36 k-points, bands at 5 k-points) to 45 s (60 k-points, bands at 5 k-points) on 16 vCPUs (Intel Xeon), summing to 2.9 min.", "HSE06+SOC single point with band energies (9 atoms, 36 k-points, bands at 2 k-points): 5.3 min on 16 vCPUs (Intel Xeon).", "Together these used 2.2 vCPU-hours."]}}